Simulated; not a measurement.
{"formula": "SnWO4", "space_group": "P2/c", "property": "band gap under pressure", "method": {"name": "r²SCAN, from cells of slightly less and more volume with the shape and atoms relaxed, at 0 K", "program": "dft", "known_error": "In our tests of r²SCAN on nine mostly stiff crystals without moments, the gap's dE/d ln V was on average 1.0 eV from the measured one and its dE/dP 7 meV per GPa, though a soft crystal's error per GPa can be many times that."}, "notes": ["The slopes leave out spin–orbit coupling, which can change them.", "The remaining notes are on the crystal's structure and ground state.", "The gap in r²SCAN is typically 20 to 30% too narrow, by our tests."], "caution": "Some of these results are doubtful; see the notes after them.", "structure": {"cell": {"a": 4.994, "b": 7.529, "c": 5.012, "beta": 84.58}, "sites": [["Sn", "2e", 0, 0.2174, 0.25], ["W", "2f", 0.5, 0.6405, 0.25], ["O", "4g", 0.2674, 0.2129, 0.6279], ["O", "4g", 0.2877, 0.4169, 0.0812]], "relaxed_in": "r²SCAN", "starting_structure": "a calculated one from the Open Quantum Materials Database"}, "values": {"gap_slope_with_pressure_meV_per_GPa": null, "gap_slope_with_log_volume_eV": null, "least_direct_gap_slope_with_log_volume_eV": null, "hydrostatic_bulk_modulus_GPa": null}, "ground_state": {"method": "r²SCAN", "program": "dft", "energy_above_hull_meV_per_atom": 47, "band_gap_eV": 2.4, "band_gap_with_spin_orbit_eV": 2.32, "magnetic_order": "none"}, "notes_on_the_results": {"notes": ["With 2% less and more volume (steps of 0.02 in ln V), and the shape and atoms relaxed, the pressure changes by +0.48 and −0.32 GPa, which is a bulk modulus of 19.9 GPa. Each 1% of volume changes a by −0.01%, b by 0.96% and c by 0.06%, and the angles too. Since layers, chains and molecules are too easily squeezed without dispersion forces, that modulus can't be trusted, and nor can a slope per GPa, so neither counts as a result.", "The r²SCAN gap changes by −91 meV when squeezed and by +76 meV when stretched. Those make no single slope. The squeezed side alone gives a dE/d ln V of 4.56 eV and the stretched side 3.82, and neither counts as a result.", "The least direct gap changes by −93 meV when squeezed and by +77 meV when stretched. Those make no single slope. The squeezed side alone gives a dE/d ln V of 4.64 eV and the stretched side 3.87, and neither counts as a result.", "A small strain leads to a lower energy, so the structure may be unstable, and these results are for it with its symmetry kept.", "The remaining notes are on the crystal's structure and ground state.", "The crystal's relaxation moved far from the starting structure.", "Another structure of this formula, a measured one (COD 9007595) in space group Pnna, lies 45 meV per atom below the crystal."]}, "run_times": {"this_property": ["r²SCAN relaxation in a fixed cell, 7 runs (12 atoms, 224 k-points): from 7 s (1 step) to 47 s (6 steps) on 16 vCPUs (Intel Xeon), summing to 3.0 min.", "r²SCAN single point with band energies, 3 runs (12 atoms, 63 k-points, bands at 60 k-points): 12 to 13 s each on 4 vCPUs (Intel Xeon), summing to 38 s.", "Together these used 50 vCPU-minutes."]}}